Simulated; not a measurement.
{"formula": "Cu2CdSiTeSe3", "space_group": "Cm", "property": "point defect", "of": {"defect": "N on Se's site", "site": ["Se", "2a", 0.8913, 0, 0.7448]}, "method": {"name": "r²SCAN supercell at one k-point, searched from several starting structures in PBEsol, corrected for its size, and set against HSE06's band edges", "program": "VASP 6.6.1, with our DFT code for the band edges and the permittivity, and pydefect 0.10.1 for the correction", "known_error": "Twenty-four acceptors' levels were 0.26 eV from measured ones on average, and mostly too deep; formation energies were 0.5 eV off for Schottky and Frenkel pairs, nearly all in halides, and a like calculation of neutral oxygen vacancies was 0.8 eV off."}, "notes": ["Charges from +1 to −1 were calculated, in a supercell of 48 atoms whose images lie 10.7 Å apart. There, at one mean-value k-point, away from Γ, VASP relaxed eleven defect structures with PBEsol, and then, with r²SCAN, the best at each charge that the defect held. A relaxation stops, often at its first step in the second functional, once it is predicted to gain under 4 meV more in the first or 8 meV in the second, and that gain is counted. One that runs out of steps may have up to 50 meV left. The size correction (after Kumagai and Oba) uses a static permittivity of 11.2 to 12.0 by axis. Of two sites it is on the one that is lowest at a charge of −1, by 0.07 eV in PBEsol. Its other charges were started only there, and on another site its levels may differ.", "N₂ is taken as no richer than at 1000 K and 1 bar, and all else is at 0 K.", "The remaining notes are on the crystal's structure and ground state.", "r²SCAN puts Cu's and Ag's filled d levels too high, so such a compound's gap is typically 0.6 to 1.1 eV too narrow, and can close."], "caution": "Some of these results are doubtful; see the notes after them.", "structure": {"cell": {"a": 8.287, "b": 8.237, "c": 6.878, "beta": 126.03}, "sites": [["Cu", "4b", 0, 0.2373, 0], ["Cd", "2a", 0.4943, 0, 0.4776], ["Si", "2a", 0.9767, 0, 0.4798], ["Te", "2a", 0.3524, 0, 0.7599], ["Se", "2a", 0.8913, 0, 0.7448], ["Se", "4b", 0.3576, 0.2779, 0.2237]], "relaxed_in": "r²SCAN", "starting_structure": "a calculated one from the Open Quantum Materials Database"}, "values": {"host_band_gap_eV": 1.37, "stable_charges": [0, -1], "transition_levels": [{"charges": "0/-1", "above_valence_band_eV": 0.15, "below_conduction_band_eV": 1.23, "kind": "probably a shallow acceptor"}], "formation_energy_with_fermi_level_at_valence_band_top_eV": {"0": 3.33, "-1": 3.47}, "formation_energy_with_fermi_level_in_mid_gap_eV": 2.78, "growth_for_these_energies": {"favours_the_defect": "most", "chemical_potentials_from_elements_at_0_K_eV": {"N": -2.0, "Se": -0.62}, "in_equilibrium_with": ["the phases into which the crystal would decompose, in its place", "solid Cu₄Si from our own calculations", "solid Cu₃SiSe₄ from OQMD", "solid SiSe₂ (structure by analogy)", "solid Si₃N₄ from the Materials Project"]}, "unpaired_electrons": {"0": 1, "-1": 0}}, "ground_state": {"method": "r²SCAN", "program": "our DFT code", "energy_above_hull_meV_per_atom": 21, "magnetic_order": "none"}, "notes_on_the_results": {"notes": ["Aligned by the mean electrostatic potential, HSE06's valence-band top lies 0.56 eV below r²SCAN's, and its conduction-band bottom 0.12 eV above r²SCAN's, whose gap is 0.70 eV with the supercell's settings. These values leave out spin–orbit coupling, which narrows the ground state's gap by 0.06 eV. Unless it is said below, a deep level stays put while those edges move, so its depth changes by that edge's shift.", "At a charge of 0 the hole has a wide orbital made of the band's own states, so that hole's energy is counted from the valence-band top, and moves with it from r²SCAN to HSE06.", "At a charge of −1, it has 1 Si at 1.69 Å, 2 Cu at 1.97 Å and 1 Cd at 2.22 Å, where Se had 1 Si at 2.31 Å, 2 Cu at 2.42 Å and 1 Cd at 2.66 Å, and lies 0.3 Å off the site. At a charge of 0, with one unpaired electron and 40% of the atoms' spin on two Cu and one N, it has 1 Si at 1.70 Å, 2 Cu at 1.95 Å and 1 Cd at 2.26 Å, where Se had 1 Si at 2.31 Å, 2 Cu at 2.42 Å and 1 Cd at 2.66 Å, and lies 0.4 Å off the site, and 2 Cu atoms have moved 0.8 Å towards the defect's site.", "These energies put the crystal 21 meV per atom above its competing phases of other formulas, which is within the functional's error, so it is taken as level with them, which narrows the chemical potentials' range or fixes them.", "With the Fermi level at the valence-band top, the formation energy is 7.03 eV at a charge of +1. By these runs that charge is never stable, and in a larger cell the defect may not keep it.", "The level (0/−1) is probably shallow, since nearly all of its depth is the correction for the cell's size. Only the nearest neighbours are listed, so longer bonds may be left out."]}, "run_times": {"this_property": ["Our DFT code, r²SCAN single point (8 atoms, 60 k-points): 6 s on 4 vCPUs (AMD EPYC 9R45).", "Our DFT code, HSE06 single point with band energies (8 atoms, 75 k-points, bands at 3 k-points): 87 s on 16 vCPUs (Intel Xeon 6975P-C).", "Our DFT code, r²SCAN single point with band energies (8 atoms, 5×5×5 k-mesh, bands at 4 k-points): 13 s on 4 vCPUs (Intel Xeon 6975P-C).", "Our DFT code, r²SCAN DFPT Γ-point phonons, permittivity and Born charges with their ground state (8 atoms, 200 k-points, further k-points of its own for the field's response): 3.0 min on 16 vCPUs (AMD EPYC).", "pydefect, finite-size charge corrections, 10 runs: 2 to 3 s each on 4 vCPUs (AMD EPYC), summing to 25 s.", "Its runs, timed or not, include those on the perfect crystal, and any on an element, but not those behind its hull of competing phases."]}}